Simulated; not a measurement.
{"formula": "C15H12BF4N3O", "space_group": "P-1", "property": "effective masses", "method": {"name": "r²SCAN+rVV10 without spin–orbit coupling or phonons, as the bare bands' conductivity masses, averaged over each edge's carriers at 300 K", "program": "The DFT code and BoltzTraP2 26.3.1"}, "notes": ["A carrier's mass is the harmonic mean over directions.", "The distance to the next band is the least at one k-point, among the states within 0.1 eV of the edge.", "A density-of-states mass gives the effective density of states at 300 K, and can lie under the conductivity mass where a band isn't parabolic.", "Values are capped at 50 mₑ. A heavier mass is only rough, and the interpolation's noise can make it far too light.", "Coordinates of k are in the reciprocal axes of the conventional cell.", "The remaining notes are on the crystal's structure and ground state.", "In a crystal of molecules, the gap in r²SCAN+rVV10 was typically 35 to 45% narrower than by G₀W₀ in our tests."], "structure": {"cell": {"a": 8.151, "b": 8.35, "c": 10.382, "alpha": 87.06, "beta": 70.27, "gamma": 80}, "sites": [["C", "2i", 0.0013, 0.2207, 0.1887], ["C", "2i", 0.0332, 0.6334, 0.6071], ["C", "2i", 0.0327, 0.2249, 0.3127], ["C", "2i", 0.0904, 0.6435, 0.8547], ["C", "2i", 0.1262, 0.4987, 0.6504], ["C", "2i", 0.1377, 0.0843, 0.356], ["C", "2i", 0.1539, 0.5028, 0.7754], ["C", "2i", 0.1769, 0.9308, 0.2908], ["C", "2i", 0.2669, 0.611, 0.1532], ["C", "2i", 0.28, 0.8024, 0.328], ["C", "2i", 0.3122, 0.4556, 0.098], ["C", "2i", 0.32, 0.6437, 0.2618], ["C", "2i", 0.3467, 0.8269, 0.437], ["C", "2i", 0.4087, 0.3322, 0.1509], ["C", "2i", 0.4589, 0.3682, 0.2588], ["H", "2i", 0.0105, 0.6312, 0.5104], ["H", "2i", 0.0503, 0.1144, 0.123], ["H", "2i", 0.1084, 0.6499, 0.9527], ["H", "2i", 0.1211, 0.9162, 0.2122], ["H", "2i", 0.1777, 0.3892, 0.5878], ["H", "2i", 0.193, 0.7075, 0.1118], ["H", "2i", 0.2231, 0.3958, 0.8099], ["H", "2i", 0.2732, 0.4281, 0.0129], ["H", "2i", 0.325, 0.9989, 0.5786], ["H", "2i", 0.4464, 0.2106, 0.1081], ["H", "2i", 0.4533, 0.5521, 0.3886], ["H", "2i", 0.4667, 0.7188, 0.6926], ["B", "2i", 0.276, 0.0599, 0.8583], ["O", "2i", 0.4452, 0.7243, 0.4806], ["N", "2i", 0.1931, 0.1059, 0.4587], ["N", "2i", 0.289, 0.9792, 0.4959], ["N", "2i", 0.414, 0.52, 0.3098], ["F", "2i", 0.1146, 0.1319, 0.8449], ["F", "2i", 0.2521, 0.9374, 0.9562], ["F", "2i", 0.357, 0.1773, 0.8939], ["F", "2i", 0.3888, 0.9905, 0.7298]], "relaxed_in": "r²SCAN+rVV10", "starting_structure": "a measured one from the Crystallography Open Database"}, "values": {"electron_mass_mₑ": 4.6, "electron_masses_by_direction_mₑ": {"at 2° from [1−1−1]": 1.8, "at 20° from [101]": 12, "at 16° from [11−1]": "over 50"}, "electron_density_of_states_mass_mₑ": 6.8, "effective_density_of_conduction_states_at_300_K_per_cm3": 4.5e+20, "conduction_bottom_at": "zone-boundary point k = (0.5, 0, 0.5)", "distance_to_the_next_conduction_band_eV": 0.04, "hole_mass_mₑ": 12, "hole_masses_by_direction_mₑ": {"at 27° from [1−10]": 5.4, "at 11° from [10−1]": 22, "at 7° from [111]": 38}, "hole_density_of_states_mass_mₑ": 8.6, "effective_density_of_valence_states_at_300_K_per_cm3": 6.3e+20, "valence_top_at": "Γ", "distance_to_the_next_valence_band_eV": 0.24}, "ground_state": {"method": "r²SCAN+rVV10", "program": "dft", "energy_above_hull_meV_per_atom": 229, "magnetic_order": "none"}, "notes_on_the_results": {"notes": ["Electrons, whose edge lies at the zone-boundary point k = (0.5, 0, 0.5): 1.82 mₑ at 2° from [1−1−1], 12.4 at 20° from [101] and 50 at 16° from [11−1], with a harmonic mean of 4.62. Their density-of-states mass, with all bands and valleys, is 6.83 mₑ. At the edge's own wavevector, the next band lies 0.25 eV higher. Among the states within 0.1 eV of the edge, that vertical distance falls to about 0.04 eV."], "on_the_method": {"known_error": "We have no test on crystals of molecules or on bands as narrow as its electrons' and holes', whose masses depend strongly on the functional, and whose real carriers often hop as small polarons."}}, "run_times": {"this_property": ["r²SCAN+rVV10 single point with band energies, 5 runs (72 atoms, 18 k-points): from 11 s (bands at 51 k-points) to 2.4 min (bands at 320 k-points) on 16 vCPUs, summing to 5.8 min.", "BoltzTraP2, band interpolation and Boltzmann transport (72 atoms, 4 bands, 383 irreducible k-points): 4 s on 4 vCPUs (AMD EPYC).", "Together these used 94 vCPU-minutes."]}}